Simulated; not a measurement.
{"formula": "ZnSiO3", "space_group": "C2/c", "property": "point defect", "of": {"defect": "Li on Zn's site", "site": ["Zn", "4e", 0, 0.766, 0.25]}, "method": {"name": "DD-RSH-CAM supercell at one k-point, with the atoms held where r²SCAN left them after a search in PBEsol, and corrected for its size", "program": "VASP 6.6.1, with our DFT code for the band gap and the permittivities, and pydefect 0.10.1 for the correction", "known_error": "Four deep acceptors' levels were 0.4 to 1.2 eV deeper than measured."}, "notes": ["Only the nearest neighbours are listed, so longer bonds may be left out.", "In our tests on nine oxides of Zn, Cd or main-group metals, DD-RSH-CAM's gap was always wider than the measured one, by 0.7 eV on average. So this gap may be too wide, and levels may lie nearer one edge or both than is given.", "The remaining notes are on the crystal's structure and ground state.", "The measured crystal that matches it was made under high pressure, and may be only metastable at normal pressure.", "The gap in r²SCAN is typically 20 to 30% too narrow, by our tests."], "caution": "Some of these results are doubtful; see the notes after them.", "values": {"host_band_gap_eV": 7.83, "stable_charges": [0, -1], "further_charges_may_be_stable": true, "transition_levels": [{"charges": "0/-1", "above_valence_band_eV": 2.66, "below_conduction_band_eV": 5.16}]}, "structure": {"cell": {"a": 9.8, "b": 9.204, "c": 5.294, "beta": 111.72}, "sites": [["Zn", "4e", 0, 0.109, 0.25], ["Zn", "4e", 0, 0.766, 0.25], ["Si", "8f", 0.1976, 0.4154, 0.2334], ["O", "8f", 0.1207, 0.2606, 0.1253], ["O", "8f", 0.1231, 0.0865, 0.644], ["O", "8f", 0.1448, 0.4735, 0.4737]], "relaxed_in": "r²SCAN", "starting_structure": "a measured one from the Crystallography Open Database"}, "ground_state": {"method": "r²SCAN", "program": "our DFT code", "energy_above_hull_meV_per_atom": 28, "magnetic_order": "none"}, "notes_on_the_results": {"notes": ["Charges from +1 to −1 were calculated, in a supercell of 80 atoms whose images lie 9.8 Å apart. There, at one mean-value k-point, away from Γ, VASP relaxed seven defect structures with PBEsol, and then, with r²SCAN, the best at each charge that the defect held. A relaxation stops, often at its first step in the second functional, once it is predicted to gain under 4 meV more in the first or 8 meV in the second, and that gain is counted. One that runs out of steps may have up to 50 meV left. The size correction (after Kumagai and Oba) uses a static permittivity of 6.1 to 9.9 by axis. Of two sites it is on the one that is lowest at a charge of −1, by 0.14 eV in PBEsol. Its other charges were started only there, and on another site its levels may differ.", "VASP then ran DD-RSH-CAM on three of the defect's structures and on the perfect cell, with the atoms held. Those are the states that were stable in r²SCAN or might become so, and the hybrid hasn't tested any other charge. The valence-band top is the perfect cell's highest level, moved by r²SCAN's step from its k-point to the true top, and the gap of 7.8 eV is DD-RSH-CAM's by our DFT code. DD-RSH-CAM's share of exact exchange falls from 100% at short range to 33% at long range, which is the inverse of the crystal's electronic permittivity, and is half way between at 0.3 Å.", "As the Fermi level rises through the gap, the defect's charge goes from 0 to −1. (0/−1) lies 2.66 eV above the valence-band top and 5.16 eV below the conduction-band bottom. No positive state was found to be stable in the gap (but no starting structure put a second hole into the first one's distortion).", "Counting from the valence-band top, the study from r²SCAN's energies, in HSE06's gap of 5.5 eV, has (0/−1) at 1.55 eV. That puts (0/−1) 4.00 eV below HSE06's conduction-band bottom. That study's energy at a charge of 0 isn't plain r²SCAN's, whose self-interaction tends to spread a carrier. The trapped hole's energy is taken from its orbital, as calculated in the same structure without that carrier.", "At a charge of −1, it has 4 O at 1.97 Å, where Zn had 4 O at 1.91 to 2.03 Å. At a charge of 0, with one unpaired electron and 89% of the atoms' spin on one O, it has 4 O at 1.89 to 2.11 Å, where Zn had 4 O at 1.91 to 2.03 Å.", "At a charge of 0, DD-RSH-CAM leaves a force of 1.3 eV/Å, net of any in the perfect cell, on an atom, so that state might gain up to some tenths of an eV by relaxing. With self-interaction taken out, the study in r²SCAN traps a hole 1.55 eV from the valence-band top, at a charge of 0. Methods can differ by half an eV or more on such a carrier, even on one structure."]}, "run_times": {"this_property": ["Our DFT code, r²SCAN DFPT permittivity and Born charges with their ground state (20 atoms, 45 k-points, further k-points of its own for the field's response): 31 s on 4 vCPUs (Intel Xeon 6975P-C).", "Our DFT code, RPA@r²SCAN dielectric matrix at one q-point with its ground state (20 atoms, 3 k-points, 925 empty bands, 150 eV screening cutoff): 18 s on 16 vCPUs (AMD EPYC).", "Our DFT code, DD-RSH-CAM single point (20 atoms, 24 k-points): 57 s on 16 vCPUs (AMD EPYC).", "Our DFT code, DD-RSH-CAM's screened stand-in single point with band energies (20 atoms, 24 k-points, bands at 1 k-point): 50 s on 16 vCPUs (AMD EPYC).", "Our DFT code, r²SCAN single point (20 atoms, 45 k-points): 14 s on 4 vCPUs (Intel Xeon Platinum 8259CL).", "Our DFT code, HSE06 single point with band energies (20 atoms, 24 k-points, bands at 1 k-point): 40 s on 16 vCPUs (AMD EPYC).", "Our DFT code, r²SCAN single point with band energies (20 atoms, 90 k-points, bands at 4 k-points): 15 s on 4 vCPUs (AMD EPYC).", "Our DFT code, r²SCAN DFPT Γ-point phonons, permittivity and Born charges with their ground state (20 atoms, 45 k-points, further k-points of its own for the field's response): 4 s on one H100 GPU.", "pydefect, finite-size charge corrections, 14 runs: 2 to 3 s each on 4 vCPUs (AMD EPYC), summing to 34 s.", "Its runs, timed or not, include those on the perfect crystal, and the semilocal search for the defect's structures."]}}